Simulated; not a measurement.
{"material": "A free film of antipolar orthorhombic (Pbca) ZrO2 with (201) faces, 12 layers of cations thick, at its crystal's own lattice, bare", "series": ["A free film of antipolar orthorhombic (Pbca) ZrO2 with (201) faces, at its crystal's own lattice, bare. What changes is the thickness.", "A free film of ZrO2 with faces that come from the fluorite cube's {110}, 12 layers of cations thick, at its crystal's own lattice, bare. What changes is the phase and its face.", "A free film of a compound in the phase antipolar orthorhombic (Pbca) with (201) faces, 12 layers of cations thick, at its crystal's own lattice, bare. What changes is the compound."], "method": "Plane-wave PAW DFT in VASP 6.6.1, with static nuclei and a 600 eV cutoff, on a neutral periodic film of Zr48O96 with 14 Å of vacuum and a dipole correction. It was cut from the crystal's r²SCAN+rVV10 structure (indexed on a cell of 10.068, 5.263 and 5.085 Å at 90.0°, 90.0° and 90.0°), with a face of 5.263 × 14.311 Å at 90.0°. Energies are on a 2×1 k-mesh that is shifted off Γ. Levels are on a 2×2 one with Γ, which can miss a band's edge, and so are HSE06's energies, as differences from r²SCAN+rVV10's. One-shot HSE06 is HSE06's energy and levels on r²SCAN+rVV10's orbitals, without self-consistency. There is no vibrational energy, substrate or electrode. The learned potential PET-MAD, with an electrostatic term of ours, relaxed 2641 arrangements of a face on 5 cuts of the crystal, with the inside held, and then 99 whole films. It also relaxed 6 starts made from the forms that like films take at another thickness or strain, in a smaller cell or in a like compound. With steps from PET-MAD, r²SCAN+rVV10 relaxed 2 structures, and this is the lowest that keeps the phase. The others ended +0.39 eV from it. No larger cell was searched, and no other phase unless this film or a like one fell into it. Every atom was free, with no symmetry. The other functionals' values are single points on that structure and on its crystal's. By our own marks, a film keeps its phase if at most a twentieth of its middle layers' bonds break, as few are new, and as vectors they lie within 0.35 Å of the crystal's on average. A bond that moves by over 1.2 Å counts as broken.", "known_errors": ["r²SCAN+rVV10's bare surface energies, as means over Wulff shapes, against 17 measured on oxides, nearly all by calorimetry on powders: 28% off on average (our mark is 25%), and 7 are too large in size; the changes between them are 79% off (mark 50%), and 37 of 49 go the right way. This missed our marks. The measurements disagree too: monoclinic ZrO2 has 3.45 J/m² by its heat of solution (Radha et al., 2009), and 1.93 by that of adsorbing water (Drazin and Castro, 2015).", "r²SCAN+rVV10's shifts of the outer atoms, against 18 from diffraction on TiO2, Al2O3, MgO and ZnO: 64% off on average (our mark is 40%), and 12 are too large in size; 16 of 18 have the right sign. This missed our marks.", "The crystals' ionisation energies in HSE06, one-shot or self-consistent, against 9 from photoemission on oxides and GaN: 7% off on average (our mark is 10%), and 3 are too large in size; the changes between them are 71% off (mark 50%), and 24 of 27 go the right way. This missed our marks.", "A search with twice the effort, from another seed, found a lower form, by over 0.02 J/m², in 0 of 40 bare films that keep their phase. The largest gain was 0.00 J/m², or 0% of their mean surface energy.", "The records give the forms so found, but a film with no such start may have missed as much.", "In PBEsol, Quantum ESPRESSO's energies for each area differ from VASP's by 1.1% on average, in 82 of our bare films.", "On average over the 319 of our bare ZrO2 films that had both, one-shot HSE06 differs from self-consistent HSE06 by 0.2% in the energy for each area, +0.05 eV (+0.6%) in the ionisation energy and +0.12 eV (+2.4%) in the gap."], "thickness_at_the_crystal's_density_nm": 2.15, "r²SCAN+rVV10_phase": "Of the 162 bonds that its middle has as cut, it has broken 0, and it has made 0 new. As vectors they lie 0.04 Å from the crystal's. The coordination there is 6.8. So it keeps its phase.", "energies": {"about": "The film's energy over that of its crystal, for the area of its two faces, so it's their mean.", "surface_energy_J_per_m2": {"r²SCAN+rVV10": 1.764, "r²SCAN": 1.526, "PBEsol": 1.441, "LDA": 1.687, "one-shot HSE06": 1.442, "spread_as_percent_of_the_main_value": 18}, "the_compound's_usual_phase": "monoclinic (P2₁/c)", "the_film's_energy_over_that_phase's_crystal_meV_per_cation": {"r²SCAN+rVV10": 366.5, "r²SCAN": 338.6, "PBEsol": 323.4, "LDA": 356.8, "one-shot HSE06": 336.9}, "its_own_crystal's_part_of_that_meV_per_cation": {"r²SCAN+rVV10": 21.0, "r²SCAN": 39.8, "PBEsol": 41.0, "LDA": 26.4, "one-shot HSE06": 54.5}}, "r²SCAN+rVV10_stress": {"about": "The film's stress beyond its crystal's, as the mean of its two faces. It's positive where a face would shrink, and x is along the cell's first axis.", "surface_stress_N_per_m": {"xx": -0.86, "yy": 7.07, "xy": 0.0}}, "levels_eV": {"the_top's_vacuum_over_the_bottom's": {"r²SCAN+rVV10": 0.0, "r²SCAN": 0.0, "PBEsol": 0.0, "LDA": 0.0}, "about_the_edges": "Against the vacuum beside each face. The film's own edges are its last filled and first empty levels, wherever in the film they lie. The crystal's edges are those of the bulk, placed by the mean potential at the middle layers' cations, so they leave out surface states and confinement.", "the_film's_own_edges": {"r²SCAN+rVV10": {"top": {"ionisation_energy": 6.11, "electron_affinity": 2.04}, "bottom": {"ionisation_energy": 6.11, "electron_affinity": 2.04}, "gap": 4.07}, "one-shot HSE06": {"top": {"ionisation_energy": 6.83, "electron_affinity": 1.59}, "bottom": {"ionisation_energy": 6.83, "electron_affinity": 1.58}, "gap": 5.25}}, "the_crystal's_edges": {"r²SCAN+rVV10": {"top": {"ionisation_energy": 6.31, "electron_affinity": 1.96}, "bottom": {"ionisation_energy": 6.31, "electron_affinity": 1.95}, "gap": 4.36}, "one-shot HSE06": {"top": {"ionisation_energy": 7.06, "electron_affinity": 1.49}, "bottom": {"ionisation_energy": 7.06, "electron_affinity": 1.49}, "gap": 5.57}}}, "r²SCAN+rVV10_structure": {"about": "Coordinations are Hoppe's effective ones, with their weighted bond lengths. An anion's charge is Bader's, with its hydrogens'. A face's anions are those down to 1.2 Å under its outer layer of cations.", "space_group_within_0.05_A": "P2_1", "its_cut_leaves_two_like_faces": true, "the_crystal": {"coordination": 6.8, "bond_A": 2.151, "bader_charge_e": 2.68, "anions": ["8 O on 3 cations at 2.12 Å, -1.34 e", "8 O on 4 cations at 2.19 Å, -1.35 e"]}, "layers_of_cations_from_the_top": {"coordination": [4.8, 6.5, 6.8, 6.8, 6.8, 6.9, 6.9, 6.8, 6.8, 6.8, 6.5, 4.8], "bond_A": [2.062, 2.15, 2.167, 2.151, 2.15, 2.151, 2.151, 2.15, 2.151, 2.167, 2.15, 2.062], "bader_charge_e": [2.6, 2.66, 2.67, 2.68, 2.68, 2.68, 2.68, 2.68, 2.68, 2.67, 2.66, 2.6]}, "spacings_between_them_A": [1.699, 1.779, 1.803, 1.778, 1.786, 1.791, 1.786, 1.778, 1.803, 1.779, 1.699], "their_changes_from_the_crystal's_percent": [-5.0, -0.5, 0.8, -0.6, -0.2, 0.1, -0.2, -0.6, 0.8, -0.5, -5.0], "each_face's_anions_and_any_foreign_ones_inside": {"top": ["2 O on 2 cations at 2.06 Å, -1.33 e", "6 O on 3 cations at 2.14 Å, -1.31 e"], "bottom": ["2 O on 2 cations at 2.06 Å, -1.33 e", "6 O on 3 cations at 2.14 Å, -1.31 e"]}, "cell_A": [[5.263, 0.0, 0.0], [0.0, 14.311, 0.0], [0.0, 0.0, 35.2]], "fractional_positions": {"O": "0.9918 0.2887 0.8009; 0.9795 0.7865 0.7991; 0.2446 0.0217 0.7891; 0.2396 0.5224 0.7861; 0.7648 0.0427 0.7785; 0.7684 0.5406 0.7777; 0.3953 0.1775 0.7586; 0.3752 0.6710 0.7510; 0.2701 0.8848 0.7387; 0.2828 0.3857 0.7362; 0.8942 0.2155 0.7322; 0.8623 0.6969 0.7308; 0.7618 0.9040 0.7299; 0.7572 0.4010 0.7296; 0.1043 0.0523 0.7164; 0.1268 0.5340 0.7023; 0.5901 0.1171 0.6939; 0.6253 0.5702 0.6848; 0.2550 0.7600 0.6824; 0.2368 0.2623 0.6812; 0.7457 0.7860 0.6720; 0.4044 0.9464 0.6715; 0.7515 0.2885 0.6702; 0.8912 0.0030 0.6508; 0.3709 0.4093 0.6484; 0.8789 0.4524 0.6328; 0.2579 0.1340 0.6317; 0.2389 0.6332 0.6317; 0.7568 0.6562 0.6231; 0.7430 0.1568 0.6220; 0.1185 0.8406 0.6219; 0.6169 0.8821 0.6027; 0.1226 0.2830 0.5971; 0.2393 0.0089 0.5812; 0.6242 0.3245 0.5810; 0.2610 0.5080 0.5805; 0.7380 0.5311 0.5720; 0.7577 0.0308 0.5716; 0.3754 0.7158 0.5712; 0.8757 0.7563 0.5546; 0.3762 0.1570 0.5473; 0.8750 0.1964 0.5304; 0.2608 0.8828 0.5302; 0.2383 0.3820 0.5297; 0.7615 0.4057 0.5209; 0.7399 0.9045 0.5204; 0.1227 0.5904 0.5204; 0.6240 0.6307 0.5038; 0.1241 0.0304 0.4962; 0.6227 0.0706 0.4796; 0.2399 0.7565 0.4796; 0.2616 0.2554 0.4792; 0.7383 0.2790 0.4703; 0.7608 0.7782 0.4698; 0.3750 0.4647 0.4696; 0.8761 0.5041 0.4527; 0.3757 0.9048 0.4454; 0.8754 0.9452 0.4288; 0.2577 0.6303 0.4284; 0.2380 0.1299 0.4280; 0.7610 0.1531 0.4195; 0.1242 0.3365 0.4190; 0.7392 0.6521 0.4188; 0.6226 0.3781 0.4030; 0.1167 0.7790 0.3973; 0.6184 0.8205 0.3782; 0.2430 0.5043 0.3780; 0.2568 0.0048 0.3770; 0.7389 0.0278 0.3684; 0.7579 0.5271 0.3683; 0.3790 0.2087 0.3672; 0.8710 0.2518 0.3516; 0.3912 0.6581 0.3492; 0.2515 0.3726 0.3298; 0.9045 0.7148 0.3285; 0.2456 0.8751 0.3281; 0.7369 0.3988 0.3188; 0.7549 0.9011 0.3176; 0.1252 0.0908 0.3152; 0.0901 0.5440 0.3061; 0.6267 0.1271 0.2977; 0.6044 0.6088 0.2836; 0.2571 0.2601 0.2704; 0.2618 0.7570 0.2702; 0.3622 0.9641 0.2692; 0.3942 0.4456 0.2678; 0.7827 0.2753 0.2638; 0.7702 0.7763 0.2613; 0.8751 0.9900 0.2490; 0.8952 0.4836 0.2414; 0.2682 0.1205 0.2224; 0.2648 0.6183 0.2215; 0.7395 0.1386 0.2139; 0.7446 0.6393 0.2109; 0.4794 0.8746 0.2009; 0.4914 0.3723 0.1991", "Zr": "0.0320 0.6550 0.7772; 0.9964 0.9212 0.7772; 0.0353 0.1547 0.7770; 0.0013 0.4138 0.7754; 0.4845 0.5228 0.7363; 0.4751 0.0268 0.7355; 0.5335 0.7814 0.7214; 0.5349 0.2696 0.7207; 0.0458 0.8998 0.6804; 0.0368 0.3958 0.6797; 0.9624 0.1464 0.6765; 0.9643 0.6488 0.6750; 0.4644 0.2650 0.6278; 0.4624 0.7690 0.6273; 0.5325 0.0242 0.6263; 0.5310 0.5264 0.6254; 0.0316 0.1397 0.5788; 0.0319 0.6391 0.5775; 0.9656 0.8994 0.5742; 0.9675 0.4007 0.5742; 0.4667 0.0145 0.5282; 0.4661 0.5133 0.5267; 0.5337 0.2739 0.5239; 0.5346 0.7729 0.5230; 0.0346 0.8881 0.4770; 0.0337 0.3871 0.4762; 0.9661 0.1477 0.4733; 0.9667 0.6465 0.4718; 0.4675 0.2603 0.4258; 0.4655 0.7616 0.4258; 0.5319 0.0220 0.4225; 0.5315 0.5213 0.4212; 0.0310 0.1346 0.3746; 0.0324 0.6369 0.3738; 0.9623 0.8920 0.3727; 0.9644 0.3960 0.3722; 0.4643 0.0122 0.3250; 0.4624 0.5147 0.3235; 0.5369 0.2653 0.3203; 0.5458 0.7612 0.3196; 0.0349 0.3915 0.2793; 0.0334 0.8796 0.2786; 0.9751 0.6342 0.2645; 0.9844 0.1383 0.2638; 0.5012 0.2472 0.2246; 0.5353 0.5063 0.2230; 0.5319 0.0061 0.2228; 0.4963 0.7398 0.2228"}}, "run_times": ["a crystal's r²SCAN+rVV10 relaxation in VASP, with steps from PET-MAD, 2 runs (12 to 24 atoms): 274 to 554 s each on 16 vCPUs (AMD EPYC).", "a search of the faces with the learned potential PET-MAD, 6 runs (144 atoms): 202 to 1,140 s each on 16 vCPUs (AMD EPYC, Intel Xeon).", "a film's r²SCAN+rVV10 relaxation in VASP, with steps from PET-MAD, 2 runs (144 atoms): 2,722 to 3,124 s each on 32 vCPUs (AMD EPYC, Intel Xeon).", "relaxations with the learned potential PET-MAD, 3 runs (144 atoms): 56 to 251 s each on 8 vCPUs (AMD EPYC, Intel Xeon).", "a film's single points in VASP, in r²SCAN+rVV10, r²SCAN, PBEsol and the LDA, with Bader's charges by critic2 (144 atoms): 7,207 s on 32 vCPUs (AMD EPYC).", "an HSE06 single point in VASP, with no result as it stopped with an error: 9,310 s on 32 vCPUs (AMD EPYC).", "a film's one-shot HSE06 single point in VASP, after one in r²SCAN+rVV10 (144 atoms): 10,151 s on 32 vCPUs (AMD EPYC).", "a crystal's single points in VASP, in r²SCAN+rVV10, r²SCAN, PBEsol and the LDA, with Bader's charges by critic2, 3 runs (12 to 24 atoms): 179 to 523 s each on 16 vCPUs (AMD EPYC).", "a crystal's one-shot HSE06 single point in VASP, after one in r²SCAN+rVV10, 2 runs (24 atoms): 330 to 877 s each on 16 vCPUs (AMD EPYC).", "a crystal's one-shot HSE06 single point in VASP, after one in r²SCAN+rVV10 (12 atoms): 197 s on 8 vCPUs (AMD EPYC)."]}